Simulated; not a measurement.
{"formula": "Hf2MoPd", "space_group": "P4/mmm", "property": "orbital make-up of the electronic states", "method": {"name": "r²SCAN, with Löwdin's projections of the states", "program": "our DFT code", "known_error": "In our tests on 61 crystals, our DFT code and VASP agreed within 0.05 eV on a centre and 1 point on a share nine times in ten, but another choice of orbitals often changes a share by 10 to 60% of itself, and typically moves a centre by 0.1 eV, or by 0.3 for an early metal's d and 0.7 for a metal's p."}, "notes": ["Our DFT code projects the states on free atoms' orbitals, made orthogonal by Löwdin's method, and our own script averages over energy, so counts and shares are approximate.", "A shell's centre is the mean energy of the middle 80% of its filled states, over all its element's atoms, and its marks are the means around their 10% and 90% points. Its count includes its share of the bonds, so a formally empty shell has one too.", "Energies are from the Fermi level, and states are counted down to −12 eV, or −17 for Hf 5d and Mo 4d. A shell may have gaps between its marks, so its centre is a mean and needn't be a level. Weight in a distant band can pull a mark far out, and the centre too.", "Densities of states are of both spins, and are converged to about 5%, except beside narrow peaks and in dips. Those at the Fermi level are averaged over about 0.1 eV, so beside a steep edge they take in its tail.", "The rest of the states lies in shells that aren't named, such as most elements' outer s, or in no orbital, as between the atoms. Most metals' empty p shells aren't projected on, so their neighbours' counts and shares take in part of that weight.", "These states are calculated without spin–orbit coupling, which would split Hf 5d."], "caution": "The crystal's structure or ground state is in some doubt; see the notes after the results.", "values": {"filled_shells": {"Hf 5d": {"electrons_per_atom": 2.9, "centre_eV": -2.18, "lower_mark_eV": -4.5, "upper_mark_eV": -0.5}, "Mo 4d": {"electrons_per_atom": 5.5, "centre_eV": -1.65, "lower_mark_eV": -3.5, "upper_mark_eV": -0.5}, "Pd 4d": {"electrons_per_atom": 9.2, "centre_eV": -3.9, "lower_mark_eV": -4.8, "upper_mark_eV": -2.3}}, "states_at_the_fermi_level_per_eV_per_atom": 0.61, "mean_states_per_eV_per_atom_in_ranges_from_the_fermi_level": {"−1.5 to 0 eV": 1.0, "−0.3 to 0 eV": 0.63, "0 to 0.3 eV": 0.59, "0 to 1.5 eV": 0.66}, "shares_at_the_fermi_level_percent": {"Mo 4d": 41, "Hf 5d": 39, "Pd 4d": 6, "the rest": 15}, "states_at_the_fermi_level_per_eV_per_atom_of_its_element": {"Hf 5d": 0.47, "Mo 4d": 1.0, "Pd 4d": 0.14}}, "structure": {"cell": {"a": 3.324, "c": 6.538}, "sites": [["Hf", "2g", 0, 0, 0.241], ["Mo", "1c", 0.5, 0.5, 0], ["Pd", "1d", 0.5, 0.5, 0.5]], "relaxed_in": "r²SCAN", "starting_structure": "a calculated one from the Open Quantum Materials Database"}, "ground_state": {"method": "r²SCAN", "program": "our DFT code", "energy_above_hull_meV_per_atom": 0, "magnetic_order": "none"}, "notes_on_the_results": {"notes": ["Within 1.5 eV of the Fermi level the density of states, per eV and atom and averaged over about 0.1 eV, is highest (1.40) at −1.00 eV. It stays above half of that from −2.18 to −0.38 eV, which reaches beyond those 1.5 eV. Within 1.5 eV of the Fermi level it is lowest (0.42) at the upper end of that range.", "The remaining notes are on the crystal's structure and ground state.", "Learned potentials relaxed some other structures of this formula and put them higher, and DFT didn't calculate them, so one may still be lower."]}, "run_times": {"this_property": ["Our DFT code, r²SCAN single point with density of states (4 atoms, 726 k-points, 4,000-point k-mesh for the density of states): 32 s on 4 vCPUs (AMD EPYC)."]}}